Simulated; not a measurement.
{"formula": "ZnIrAsO6", "space_group": "P-31c", "property": "orbital make-up of the electronic states", "method": {"name": "r²SCAN, with Löwdin's projections of the states", "program": "our DFT code", "known_error": "In our tests on 61 crystals, our DFT code and VASP agreed within 0.05 eV on a centre and 1 point on a share nine times in ten, but another choice of orbitals often changes a share by 10 to 60% of itself, and typically moves a centre by 0.1 eV, or by 0.3 for an early metal's d and 0.7 for a metal's p."}, "notes": ["Our DFT code projects the states on free atoms' orbitals, made orthogonal by Löwdin's method, and our own script averages over energy, so counts and shares are approximate.", "A shell's centre is the mean energy of the middle 80% of its filled states, over all its element's atoms, and its marks are the means around their 10% and 90% points. Its count includes its share of the bonds, so a formally empty shell has one too.", "What a shell has below the lowest energy that is counted, as in the 2s bands of N, O and F, is left out, so its count can be short.", "In our tests against measurement (in arXiv:1505.05245 and arXiv:2007.11150), r²SCAN put the d states of Zn and Cd 1.6 to 3.2 eV too high.", "Energies are from the Fermi level, and states are counted down to −12 eV, or −17 for Zn 3d and As 4s. A shell may have gaps between its marks, so its centre is a mean and needn't be a level. Weight in a distant band can pull a mark far out, and the centre too.", "Densities of states are of both spins, and are converged to about 5%, except beside narrow peaks and in dips. Those at the Fermi level are averaged over about 0.1 eV, so beside a steep edge they take in its tail.", "The rest of the states lies in shells that aren't named, such as most elements' outer s, or in no orbital, as between the atoms. Most metals' empty p shells aren't projected on, so their neighbours' counts and shares take in part of that weight.", "These states are calculated without spin–orbit coupling, which would split Ir 5d.", "The remaining notes are on the crystal's structure and ground state.", "Without a U, r²SCAN can turn an insulating oxide or halide with moments into a metal.", "The magnetic orders were compared without spin–orbit coupling, which is strong on Ir, and can change which is lowest.", "r²SCAN can give a metal moments that are too large, or that the real one lacks, and can choose the wrong order."], "caution": "The crystal's structure or ground state is in some doubt; see the notes after the results.", "structure": {"cell": {"a": 4.982, "c": 8.78}, "sites": [["Zn", "2b", 0, 0, 0], ["Ir", "2c", "1/3", "2/3", 0.25], ["As", "2d", "2/3", "1/3", 0.25], ["O", "12i", 0.0166, 0.3628, 0.6351]], "relaxed_in": "r²SCAN", "starting_structure": "a calculated one from the Alexandria database"}, "values": {"filled_shells": {"Zn 3d": {"electrons_per_atom": 9.9, "centre_eV": -5.39, "lower_mark_eV": -6.5, "upper_mark_eV": -3.7}, "Ir 5d": {"electrons_per_atom": 6.4, "centre_eV": -4.24, "lower_mark_eV": -7.9, "upper_mark_eV": -0.5}, "As 4s": {"electrons_per_atom": 0.7, "centre_eV": -10.27, "lower_mark_eV": -11.1, "upper_mark_eV": -3.8}, "As 4p": {"electrons_per_atom": 1.1, "centre_eV": -6.92, "lower_mark_eV": -8.2, "upper_mark_eV": -3.6}, "O 2p": {"electrons_per_atom": 4.9, "centre_eV": -4.34, "lower_mark_eV": -7.8, "upper_mark_eV": -1.6}}, "states_at_the_fermi_level_per_eV_per_atom": 0.091, "mean_states_per_eV_per_atom_in_ranges_from_the_fermi_level": {"−1.5 to 0 eV": 0.29, "−0.3 to 0 eV": 0.16, "0 to 0.3 eV": 0.3, "0 to 1.5 eV": 0.15}, "shares_at_the_fermi_level_percent": {"Ir 5d": 49, "O 2p": 46, "As 4s": 2, "As 4p": 1, "Zn 3d": 1, "the rest": 3}, "states_at_the_fermi_level_per_eV_per_atom_of_its_element": {"Zn 3d": 0.005, "Ir 5d": 0.4, "As 4s": 0.013, "As 4p": 0.006, "O 2p": 0.062}}, "ground_state": {"method": "r²SCAN", "program": "our DFT code", "energy_above_hull_meV_per_atom": 70, "magnetic_order": "antiferromagnetic"}, "notes_on_the_results": {"notes": ["Within 1.5 eV of the Fermi level the density of states, per eV and atom and averaged over about 0.1 eV, is highest (0.73) at −0.55 eV. It stays above half of that from −0.83 to −0.43 eV. Within 1.5 eV of the Fermi level it is lowest (0.000) at the upper end of that range.", "The remaining notes are on the crystal's structure and ground state.", "The Ir ions lie on a symmetry axis and, by a rough count from the net moment, may have their d level partly filled, and no run started from a Jahn–Teller distortion that alternates from ion to ion. So r²SCAN could have missed a gap that needs such a distortion, or an order of the orbitals or charges.", "Spin–orbit coupling takes the ground state's density of states at the Fermi level from 0.09 to 0.12 per eV per atom.", "By the formula's charges, its Ir has four 5d electrons, and in an octahedron spin–orbit coupling usually leaves such an ion with no moment (J = 0). So the real crystal may well have no moments on Ir, and no order of them. In our tests K₂OsBr₆ and Ba₂YIrO₆ kept their moments even with the coupling, though both are really non-magnetic (Warzanowski et al., doi:10.1103/PhysRevB.108.125120, 2023; and Hammerath et al., arXiv:1707.06027, 2017)."]}, "run_times": {"this_property": ["Our DFT code, r²SCAN single point with density of states (18 atoms, 256 k-points, 1,800-point k-mesh for the density of states, spin-polarised): 91 s on 16 vCPUs (AMD EPYC)."]}}